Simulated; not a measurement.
{"formula": "TiNbInC", "space_group": "P-6m2", "property": "orbital make-up of the electronic states", "method": {"name": "r²SCAN, with Löwdin's projections of the states", "program": "our DFT code", "known_error": "In our tests on 61 crystals, our DFT code and VASP agreed within 0.05 eV on a centre and 1 point on a share nine times in ten, but another choice of orbitals often changes a share by 10 to 60% of itself, and typically moves a centre by 0.1 eV, or by 0.3 for an early metal's d and 0.7 for a metal's p."}, "notes": ["Our DFT code projects the states on free atoms' orbitals, made orthogonal by Löwdin's method, and our own script averages over energy, so counts and shares are approximate.", "A shell's centre is the mean energy of the middle 80% of its filled states, over all its element's atoms, and its marks are the means around their 10% and 90% points. Its count includes its share of the bonds, so a formally empty shell has one too.", "Energies are from the Fermi level, and states are counted down to −17 eV. A shell may have gaps between its marks, so its centre is a mean and needn't be a level. Weight in a distant band can pull a mark far out, and the centre too.", "Densities of states are of both spins, and are converged to about 5%, except beside narrow peaks and in dips. Those at the Fermi level are averaged over about 0.1 eV, so beside a steep edge they take in its tail.", "The rest of the states lies in shells that aren't named, such as most elements' outer s, or in no orbital, as between the atoms. Most metals' empty p shells aren't projected on, so their neighbours' counts and shares take in part of that weight.", "These states are calculated without spin–orbit coupling, which would split In 5p."], "values": {"filled_shells": {"Ti 3d": {"electrons_per_atom": 2.8, "centre_eV": -2.49, "lower_mark_eV": -6.5, "upper_mark_eV": -0.5}, "Nb 4d": {"electrons_per_atom": 4.1, "centre_eV": -2.88, "lower_mark_eV": null, "upper_mark_eV": -0.7}, "In 5s": {"electrons_per_atom": 1.1, "centre_eV": -5.74, "lower_mark_eV": -8.8, "upper_mark_eV": -2.3}, "In 5p": {"electrons_per_atom": 2.2, "centre_eV": -3.13, "lower_mark_eV": null, "upper_mark_eV": -1.1}, "C 2p": {"electrons_per_atom": 3.2, "centre_eV": -4.08, "lower_mark_eV": -5.4, "upper_mark_eV": -2.8}}, "states_at_the_fermi_level_per_eV_per_atom": 0.34, "mean_states_per_eV_per_atom_in_ranges_from_the_fermi_level": {"−1.5 to 0 eV": 0.48, "−0.3 to 0 eV": 0.35, "0 to 0.3 eV": 0.28, "0 to 1.5 eV": 0.57}, "shares_at_the_fermi_level_percent": {"Ti 3d": 47, "Nb 4d": 39, "In 5p": 8, "C 2p": 2, "In 5s": 1, "the rest": 3}, "states_at_the_fermi_level_per_eV_per_atom_of_its_element": {"Ti 3d": 0.64, "Nb 4d": 0.54, "In 5s": 0.01, "In 5p": 0.11, "C 2p": 0.029}}, "structure": {"cell": {"a": 3.131, "c": 14.42}, "sites": [["Ti", "2g", 0, 0, 0.3329], ["Nb", "2h", "1/3", "2/3", 0.1693], ["In", "1a", 0, 0, 0], ["In", "1d", "1/3", "2/3", 0.5], ["C", "2i", "2/3", "1/3", 0.2572]], "relaxed_in": "r²SCAN", "starting_structure": "a calculated one from the Open Quantum Materials Database"}, "ground_state": {"method": "r²SCAN", "program": "our DFT code", "energy_above_hull_meV_per_atom": 0, "magnetic_order": "none"}, "notes_on_the_results": {"notes": ["Part of Nb 4d lies far down, among the s bands, which pull its lower mark down to −7.4 eV, so that isn't given as a value.", "Part of In 5p lies far down, among the s bands, which pull its lower mark down to −7.4 eV, so that isn't given as a value.", "Within 1.5 eV of the Fermi level the density of states, per eV and atom and averaged over about 0.1 eV, is highest (0.99) at +1.30 eV. Within 1.5 eV of the Fermi level it is lowest (0.26) at +0.15 eV."]}, "run_times": {"this_property": ["Our DFT code, r²SCAN single point with density of states (8 atoms, 507 k-points, 2,880-point k-mesh for the density of states): 43 s on 4 vCPUs (AMD EPYC)."]}}